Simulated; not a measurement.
{"material": "amorphous Be₂In₂O₅ on GaN", "family": "amorphous insulators on GaN and silicon carbide", "design": {"channel": "GaN", "host": "In", "guest": "Be", "share": 0.5, "nitrogen": 0}, "what": "one periodic stack of amorphous Be₂In₂O₅ and GaN(0001), with two interfaces", "formula": "Be30Ga120In30H18N120O84", "method": "Quenched from the melt with the learned potential PET-MAD, and partly relaxed in r²SCAN with the channel's inner planes held. The barriers use this stack's line-up, HSE06 edges for the channel, and dielectric-dependent PBE0 edges for the vibrating glass. The channel is two mirrored halves, whose backs are capped with hydrogen and face each other across a gap.", "check_against_measurements": {"summary": "Barriers for holes were compared with 18 photoemission values from three groups, mostly of simple oxides on GaN. A change of insulator within one group's values was 0.63 eV off, against 1.03 eV for predicting no change, but among the metal oxides alone it was hardly better than predicting no change. Barriers for electrons failed the same check (1.6 eV off, no better than no change), and oxynitrides, the interface's own dipole and the other properties are unchecked.", "properties": {"barrier for holes": {"bar": "missed, with an error in a change of 0.63 eV, where 0.5 was allowed and predicting no change gives 1.03", "least_change_taken_as_resolved": "0.65 eV"}}, "failed": {"barrier for electrons": "an error in a change of 1.63 eV, against a bar of 0.50 and 1.60 for predicting no change"}}, "known_limit": "Against 12 measured cases on GaN and SiC, ten of this method's conduction edges were within about 0.8 eV, as often high as low. MgO's was about 3 eV too low, and that of an oxide of Al and Ti 1.5 eV too high. So a change in the barrier for electrons between insulators was no better than predicting none.", "caveats": ["By our own rule, a cell is partly crystallised if its cations' strongest Bragg peak is over half a perfect crystal's. Glassy ones have 0.15 to 0.4 of it, and some lie between.", "The hybrid's gaps of these glasses can miss those of real films by about 2 eV either way. Silica's is 9.9 eV against a measured 8.9 (Afanas'ev and Stesmans, 2000), and MgO's barriers on GaN are 2.3 eV for holes and 0.1 for electrons, against a measured 1.2 and 2.8 (Supardan and colleagues, 2019)."], "quench_ps": 14.4, "partly_crystallised": false, "strongest_bragg_peak_of_the_cations": 0.142, "barriers_ev": {"electrons": -0.744, "holes": 1.503}, "r2scan_gap_at_one_k_point_ev": 1.581, "largest_force_left_ev_angstrom": 0.041, "structure_from_learned_potential": {"lattice_angstrom": [[9.567, 5.524, 0.0], [-9.567, 5.524, 0.0], [0.0, 0.0, 46.791]], "sites_fractional": [["Ga", 0.9996, 0.4978, 0.5997], ["Ga", 0.1659, 0.8316, 0.5996], ["Ga", 0.998, 0.0019, 0.603], ["Ga", 0.1636, 0.3291, 0.599], ["Ga", 0.3257, 0.6581, 0.5996], ["Ga", 0.3316, 0.159, 0.5988], ["Ga", 0.4913, 0.4893, 0.6019], ["Ga", 0.6643, 0.8297, 0.6014], ["Ga", 0.4946, 0.9945, 0.6001], ["Ga", 0.6627, 0.3291, 0.599], ["Ga", 0.8345, 0.6678, 0.5994], ["Ga", 0.8298, 0.1611, 0.598], ["N", 0.1634, 0.6635, 0.5855], ["N", 0.3317, 0.9948, 0.5846], ["N", 0.164, 0.1622, 0.5863], ["N", 0.3305, 0.4942, 0.586], ["N", 0.4966, 0.8271, 0.5869], ["N", 0.4964, 0.3285, 0.5856], ["N", 0.6609, 0.6599, 0.5877], ["N", 0.8302, 0.9937, 0.5861], ["N", 0.6622, 0.1612, 0.586], ["N", 0.8325, 0.499, 0.5861], ["N", 0.9992, 0.8366, 0.5869], ["N", 0.9981, 0.3311, 0.5854], ["Ga", 0.1664, 0.6665, 0.5442], ["Ga", 0.3333, 0.9993, 0.5439], ["Ga", 0.1658, 0.1654, 0.5447], ["Ga", 0.3335, 0.4992, 0.5444], ["Ga", 0.5, 0.8327, 0.545], ["Ga", 0.4995, 0.3331, 0.5443], ["Ga", 0.6654, 0.6656, 0.5452], ["Ga", 0.8333, 0.9984, 0.5446], ["Ga", 0.6657, 0.1657, 0.5443], ["Ga", 0.8336, 0.5001, 0.5444], ["Ga", 0.0003, 0.8348, 0.5449], ["Ga", 0.0002, 0.3336, 0.5441], ["N", 0.0, 0.5, 0.5305], ["N", 0.1667, 0.8333, 0.5305], ["N", 0.0, 0.0, 0.5305], ["N", 0.1667, 0.3333, 0.5305], ["N", 0.3333, 0.6667, 0.5305], ["N", 0.3333, 0.1667, 0.5305], ["N", 0.5, 0.5, 0.5305], ["N", 0.6667, 0.8333, 0.5305], ["N", 0.5, 0.0, 0.5305], ["N", 0.6667, 0.3333, 0.5305], ["N", 0.8333, 0.6667, 0.5305], ["N", 0.8333, 0.1667, 0.5305], ["Ga", 0.0, 0.5, 0.4886], ["Ga", 0.1667, 0.8333, 0.4886], ["Ga", 0.0, 0.0, 0.4886], ["Ga", 0.1667, 0.3333, 0.4886], ["Ga", 0.3333, 0.6667, 0.4886], ["Ga", 0.3333, 0.1667, 0.4886], ["Ga", 0.5, 0.5, 0.4886], ["Ga", 0.6667, 0.8333, 0.4886], ["Ga", 0.5, 0.0, 0.4886], ["Ga", 0.6667, 0.3333, 0.4886], ["Ga", 0.8333, 0.6667, 0.4886], ["Ga", 0.8333, 0.1667, 0.4886], ["N", 0.1667, 0.6667, 0.4749], ["N", 0.3333, 1.0, 0.4749], ["N", 0.1667, 0.1667, 0.4749], ["N", 0.3333, 0.5, 0.4749], ["N", 0.5, 0.8333, 0.4749], ["N", 0.5, 0.3333, 0.4749], ["N", 0.6667, 0.6667, 0.4749], ["N", 0.8333, 1.0, 0.4749], ["N", 0.6667, 0.1667, 0.4749], ["N", 0.8333, 0.5, 0.4749], ["N", 0.0, 0.8333, 0.4749], ["N", 1.0, 0.3333, 0.4749], ["Ga", 0.1667, 0.6667, 0.4331], ["Ga", 0.3333, 1.0, 0.4331], ["Ga", 0.1667, 0.1667, 0.4331], ["Ga", 0.3333, 0.5, 0.4331], ["Ga", 0.5, 0.8333, 0.4331], ["Ga", 0.5, 0.3333, 0.4331], ["Ga", 0.6667, 0.6667, 0.4331], ["Ga", 0.8333, 1.0, 0.4331], ["Ga", 0.6667, 0.1667, 0.4331], ["Ga", 0.8333, 0.5, 0.4331], ["Ga", 0.0, 0.8333, 0.4331], ["Ga", 1.0, 0.3333, 0.4331], ["N", 0.0, 0.5, 0.4194], ["N", 0.1667, 0.8333, 0.4194], ["N", 0.0, 0.0, 0.4194], ["N", 0.1667, 0.3333, 0.4194], ["N", 0.3333, 0.6667, 0.4194], ["N", 0.3333, 0.1667, 0.4194], ["N", 0.5, 0.5, 0.4194], ["N", 0.6667, 0.8333, 0.4194], ["N", 0.5, 0.0, 0.4194], ["N", 0.6667, 0.3333, 0.4194], ["N", 0.8333, 0.6667, 0.4194], ["N", 0.8333, 0.1667, 0.4194], ["Ga", 0.0, 0.5, 0.3776], ["Ga", 0.1667, 0.8333, 0.3776], ["Ga", 0.0, 0.0, 0.3776], ["Ga", 0.1667, 0.3333, 0.3776], ["Ga", 0.3333, 0.6667, 0.3776], ["Ga", 0.3333, 0.1667, 0.3776], ["Ga", 0.5, 0.5, 0.3776], ["Ga", 0.6667, 0.8333, 0.3776], ["Ga", 0.5, 0.0, 0.3776], ["Ga", 0.6667, 0.3333, 0.3776], ["Ga", 0.8333, 0.6667, 0.3776], ["Ga", 0.8333, 0.1667, 0.3776], ["N", 0.1667, 0.6667, 0.3639], ["N", 0.3333, 1.0, 0.3639], ["N", 0.1667, 0.1667, 0.3639], ["N", 0.3333, 0.5, 0.3639], ["N", 0.5, 0.8333, 0.3639], ["N", 0.5, 0.3333, 0.3639], ["N", 0.6667, 0.6667, 0.3639], ["N", 0.8333, 1.0, 0.3639], ["N", 0.6667, 0.1667, 0.3639], ["N", 0.8333, 0.5, 0.3639], ["N", 0.0, 0.8333, 0.3639], ["N", 1.0, 0.3333, 0.3639], ["H", 0.3333, 1.0, 0.3421], ["H", 0.1667, 0.1667, 0.3421], ["H", 0.3333, 0.5, 0.3421], ["H", 0.5, 0.8333, 0.3421], ["H", 0.6667, 0.6667, 0.3421], ["H", 0.6667, 0.1667, 0.3421], ["H", 0.8333, 0.5, 0.3421], ["H", 0.0, 0.8333, 0.3421], ["H", 1.0, 0.3333, 0.3421], ["Ga", 0.0015, 0.4991, 0.0018], ["Ga", 0.1679, 0.8318, 0.0001], ["Ga", 0.0031, 0.9992, 0.9974], ["Ga", 0.174, 0.3388, 0.0019], ["Ga", 0.3364, 0.6694, 0.9991], ["Ga", 0.3295, 0.1644, 0.9962], ["Ga", 0.5048, 0.5036, 0.0019], ["Ga", 0.6686, 0.8335, 0.0009], ["Ga", 0.5077, 0.0093, 0.998], ["Ga", 0.673, 0.3368, 0.0004], ["Ga", 0.8361, 0.6664, 0.0035], ["Ga", 0.8392, 0.1654, 0.0002], ["N", 0.1703, 0.6667, 0.0136], ["N", 0.3365, 0.0025, 0.012], ["N", 0.1669, 0.1658, 0.0128], ["N", 0.3401, 0.5064, 0.0149], ["N", 0.5028, 0.8399, 0.0129], ["N", 0.4992, 0.3306, 0.0118], ["N", 0.6699, 0.6686, 0.0152], ["N", 0.8373, 0.9978, 0.0132], ["N", 0.6735, 0.1693, 0.0135], ["N", 0.8356, 0.4998, 0.0159], ["N", 0.0038, 0.8361, 0.0138], ["N", 0.003, 0.3324, 0.0144], ["Ga", 0.1677, 0.6669, 0.0554], ["Ga", 0.3344, 0.0011, 0.0544], ["Ga", 0.1667, 0.1657, 0.0548], ["Ga", 0.3342, 0.5014, 0.056], ["Ga", 0.5001, 0.8346, 0.0548], ["Ga", 0.4992, 0.3319, 0.0546], ["Ga", 0.6669, 0.6671, 0.0563], ["Ga", 0.8345, 0.9997, 0.0551], ["Ga", 0.6674, 0.1665, 0.0552], ["Ga", 0.8334, 0.4993, 0.0565], ["Ga", 0.0012, 0.8348, 0.0555], ["Ga", 0.0001, 0.3329, 0.0558], ["N", 0.0, 0.5, 0.0692], ["N", 0.1667, 0.8333, 0.0692], ["N", 0.0, 0.0, 0.0692], ["N", 0.1667, 0.3333, 0.0692], ["N", 0.3333, 0.6667, 0.0692], ["N", 0.3333, 0.1667, 0.0692], ["N", 0.5, 0.5, 0.0692], ["N", 0.6667, 0.8333, 0.0692], ["N", 0.5, 0.0, 0.0692], ["N", 0.6667, 0.3333, 0.0692], ["N", 0.8333, 0.6667, 0.0692], ["N", 0.8333, 0.1667, 0.0692], ["Ga", 0.0, 0.5, 0.111], ["Ga", 0.1667, 0.8333, 0.111], ["Ga", 0.0, 0.0, 0.111], ["Ga", 0.1667, 0.3333, 0.111], ["Ga", 0.3333, 0.6667, 0.111], ["Ga", 0.3333, 0.1667, 0.111], ["Ga", 0.5, 0.5, 0.111], ["Ga", 0.6667, 0.8333, 0.111], ["Ga", 0.5, 0.0, 0.111], ["Ga", 0.6667, 0.3333, 0.111], ["Ga", 0.8333, 0.6667, 0.111], ["Ga", 0.8333, 0.1667, 0.111], ["N", 0.1667, 0.6667, 0.1247], ["N", 0.3333, 1.0, 0.1247], ["N", 0.1667, 0.1667, 0.1247], ["N", 0.3333, 0.5, 0.1247], ["N", 0.5, 0.8333, 0.1247], ["N", 0.5, 0.3333, 0.1247], ["N", 0.6667, 0.6667, 0.1247], ["N", 0.8333, 1.0, 0.1247], ["N", 0.6667, 0.1667, 0.1247], ["N", 0.8333, 0.5, 0.1247], ["N", 0.0, 0.8333, 0.1247], ["N", 1.0, 0.3333, 0.1247], ["Ga", 0.1667, 0.6667, 0.1665], ["Ga", 0.3333, 1.0, 0.1665], ["Ga", 0.1667, 0.1667, 0.1665], ["Ga", 0.3333, 0.5, 0.1665], ["Ga", 0.5, 0.8333, 0.1665], ["Ga", 0.5, 0.3333, 0.1665], ["Ga", 0.6667, 0.6667, 0.1665], ["Ga", 0.8333, 1.0, 0.1665], ["Ga", 0.6667, 0.1667, 0.1665], ["Ga", 0.8333, 0.5, 0.1665], ["Ga", 0.0, 0.8333, 0.1665], ["Ga", 1.0, 0.3333, 0.1665], ["N", 0.0, 0.5, 0.1802], ["N", 0.1667, 0.8333, 0.1802], ["N", 0.0, 0.0, 0.1802], ["N", 0.1667, 0.3333, 0.1802], ["N", 0.3333, 0.6667, 0.1802], ["N", 0.3333, 0.1667, 0.1802], ["N", 0.5, 0.5, 0.1802], ["N", 0.6667, 0.8333, 0.1802], ["N", 0.5, 0.0, 0.1802], ["N", 0.6667, 0.3333, 0.1802], ["N", 0.8333, 0.6667, 0.1802], ["N", 0.8333, 0.1667, 0.1802], ["Ga", 0.0, 0.5, 0.222], ["Ga", 0.1667, 0.8333, 0.222], ["Ga", 0.0, 0.0, 0.222], ["Ga", 0.1667, 0.3333, 0.222], ["Ga", 0.3333, 0.6667, 0.222], ["Ga", 0.3333, 0.1667, 0.222], ["Ga", 0.5, 0.5, 0.222], ["Ga", 0.6667, 0.8333, 0.222], ["Ga", 0.5, 0.0, 0.222], ["Ga", 0.6667, 0.3333, 0.222], ["Ga", 0.8333, 0.6667, 0.222], ["Ga", 0.8333, 0.1667, 0.222], ["N", 0.1667, 0.6667, 0.2357], ["N", 0.3333, 1.0, 0.2357], ["N", 0.1667, 0.1667, 0.2357], ["N", 0.3333, 0.5, 0.2357], ["N", 0.5, 0.8333, 0.2357], ["N", 0.5, 0.3333, 0.2357], ["N", 0.6667, 0.6667, 0.2357], ["N", 0.8333, 1.0, 0.2357], ["N", 0.6667, 0.1667, 0.2357], ["N", 0.8333, 0.5, 0.2357], ["N", 0.0, 0.8333, 0.2357], ["N", 1.0, 0.3333, 0.2357], ["H", 0.3333, 1.0, 0.2575], ["H", 0.1667, 0.1667, 0.2575], ["H", 0.3333, 0.5, 0.2575], ["H", 0.5, 0.8333, 0.2575], ["H", 0.6667, 0.6667, 0.2575], ["H", 0.6667, 0.1667, 0.2575], ["H", 0.8333, 0.5, 0.2575], ["H", 0.0, 0.8333, 0.2575], ["H", 1.0, 0.3333, 0.2575], ["O", 0.894, 0.9364, 0.8384], ["O", 0.8159, 0.381, 0.8068], ["In", 0.2578, 0.0032, 0.8716], ["O", 0.848, 0.1694, 0.6368], ["O", 0.7392, 0.2351, 0.7029], ["O", 0.661, 0.8316, 0.6414], ["Be", 0.015, 0.7959, 0.7258], ["Be", 0.9144, 0.4871, 0.7438], ["Be", 0.8147, 0.9709, 0.8118], ["O", 0.4351, 0.3749, 0.8653], ["O", 0.6711, 0.4992, 0.7832], ["O", 0.1582, 0.088, 0.6983], ["O", 0.2609, 0.1711, 0.7768], ["Be", 0.1594, 0.7013, 0.7254], ["In", 0.8486, 0.406, 0.8904], ["O", 0.9819, 0.4841, 0.9629], ["In", 0.6683, 0.5091, 0.6586], ["Be", 0.3972, 0.3046, 0.8347], ["O", 0.8578, 0.1514, 0.9607], ["Be", 0.1634, 0.9473, 0.6935], ["O", 0.9994, 0.8178, 0.6904], ["O", 0.8043, 0.7762, 0.9132], ["Be", 0.3194, 0.479, 0.7954], ["O", 0.3101, 0.9803, 0.6835], ["O", 0.2956, 0.1559, 0.9567], ["Be", 0.562, 0.0105, 0.8223], ["O", 0.3188, 0.384, 0.8191], ["O", 0.25, 0.5923, 0.8627], ["In", 0.828, 0.3181, 0.6592], ["O", 0.5838, 0.1102, 0.8477], ["In", 0.9233, 0.2185, 0.7202], ["O", 0.6012, 0.689, 0.8507], ["O", 0.8165, 0.4834, 0.6835], ["In", 0.0488, 0.0303, 0.7738], ["In", 0.4075, 0.5442, 0.8695], ["O", 0.5217, 0.7214, 0.7435], ["Be", 0.3209, 0.9806, 0.6507], ["O", 0.318, 0.6377, 0.6387], ["Be", 0.34, 0.9642, 0.716], ["O", 0.8654, 0.557, 0.9196], ["In", 0.3439, 0.3669, 0.9354], ["O", 0.4037, 0.6857, 0.6938], ["Be", 0.6519, 0.2099, 0.9453], ["O", 0.0068, 0.499, 0.6396], ["Be", 0.9439, 0.8421, 0.8244], ["O", 0.0439, 0.426, 0.9038], ["In", 0.2775, 0.7267, 0.8217], ["O", 0.6692, 0.3353, 0.6381], ["O", 0.2623, 0.1325, 0.8398], ["In", 0.391, 0.0971, 0.788], ["Be", 0.7581, 0.3829, 0.7081], ["O", 0.611, 0.2006, 0.7786], ["O", 0.2319, 0.8126, 0.8591], ["O", 0.524, 0.2864, 0.82], ["O", 0.8453, 0.6823, 0.6394], ["O", 0.7712, 0.8448, 0.7877], ["Be", 0.9526, 0.4727, 0.8244], ["O", 0.7303, 0.2223, 0.9168], ["In", 0.6583, 0.6486, 0.8105], ["Be", 0.3788, 0.641, 0.7645], ["Be", 0.0918, 0.4283, 0.8712], ["O", 0.119, 0.6153, 0.6957], ["Be", 0.0571, 0.1868, 0.893], ["O", 0.3988, 0.5738, 0.9147], ["O", 0.9549, 0.8885, 0.7401], ["O", 0.9677, 0.4268, 0.8537], ["Be", 0.3367, 0.6653, 0.9276], ["O", 0.3764, 0.688, 0.9602], ["In", 0.0168, 0.3345, 0.9421], ["In", 0.4777, 0.8155, 0.6586], ["Be", 0.854, 0.4961, 0.9524], ["O", 0.7046, 0.3525, 0.9612], ["Be", 0.4148, 0.7636, 0.7237], ["Be", 0.9883, 0.1856, 0.65], ["In", 0.2983, 0.2418, 0.7326], ["O", 0.9849, 0.0318, 0.6427], ["O", 0.6988, 0.0126, 0.8154], ["O", 0.1502, 0.9622, 0.9125], ["Be", 0.6398, 0.4496, 0.7512], ["O", 0.196, 0.3768, 0.9637], ["O", 0.9607, 0.129, 0.8004], ["In", 0.8365, 0.8521, 0.6676], ["In", 0.8044, 0.1975, 0.7907], ["Be", 0.1641, 0.4976, 0.7507], ["In", 0.7407, 0.8774, 0.7436], ["In", 0.6823, 0.5778, 0.9321], ["In", 0.8075, 0.9698, 0.9347], ["O", 0.3223, 0.124, 0.6375], ["Be", 0.6597, 0.3539, 0.7972], ["O", 0.6609, 0.3568, 0.8704], ["O", 0.3917, 0.6451, 0.7992], ["O", 0.6318, 0.8991, 0.901], ["O", 0.6807, 0.66, 0.689], ["In", 0.6046, 0.0608, 0.8894], ["O", 0.1122, 0.2932, 0.8675], ["In", 0.1879, 0.4962, 0.671], ["O", 0.2628, 0.6635, 0.7441], ["O", 0.508, 0.4182, 0.7344], ["O", 0.8394, 0.6382, 0.9648], ["O", 0.063, 0.162, 0.7387], ["In", 0.0217, 0.6738, 0.6638], ["O", 0.4625, 0.9744, 0.6392], ["O", 0.064, 0.8908, 0.802], ["Be", 0.0116, 0.0309, 0.7163], ["O", 0.4717, 0.4487, 0.6412], ["O", 0.0746, 0.5964, 0.8074], ["In", 0.1229, 0.2042, 0.8304], ["O", 0.3013, 0.3866, 0.6953], ["O", 0.1763, 0.8375, 0.6384], ["O", 0.8539, 0.681, 0.8246], ["O", 0.2944, 0.759, 0.9119], ["In", 0.4904, 0.5649, 0.7091], ["O", 0.1524, 0.2091, 0.9188], ["O", 0.91, 0.0597, 0.8958], ["O", 0.4132, 0.9365, 0.8075], ["O", 0.2728, 0.4632, 0.7636], ["In", 0.9622, 0.6793, 0.7878], ["O", 0.4592, 0.9194, 0.7208], ["In", 0.5953, 0.1192, 0.7357], ["Be", 0.2534, 0.7198, 0.8808], ["O", 0.5258, 0.0623, 0.9588], ["O", 0.1812, 0.8572, 0.7261], ["Be", 0.5425, 0.3688, 0.8846], ["O", 0.0004, 0.9815, 0.9567], ["O", 0.9866, 0.6486, 0.745], ["O", 0.1491, 0.3091, 0.6388], ["O", 0.163, 0.8256, 0.9608], ["O", 0.4001, 0.1092, 0.7372], ["In", 0.332, 0.954, 0.9352], ["Be", 0.1478, 0.0835, 0.937], ["Be", 0.5995, 0.2559, 0.8451], ["O", 1.0, 0.4099, 0.7463], ["O", 0.0009, 0.2902, 0.6799], ["O", 0.7643, 0.0864, 0.7512], ["O", 0.7529, 0.4169, 0.7393], ["Be", 0.5103, 0.6782, 0.9547], ["O", 0.5136, 0.5373, 0.9623], ["O", 0.5294, 0.3951, 0.9162], ["In", 0.7655, 0.8625, 0.8746], ["In", 0.99, 0.7873, 0.9341], ["In", 0.2764, 0.2471, 0.662], ["O", 0.4273, 0.0713, 0.899], ["O", 0.8519, 0.9852, 0.7044], ["O", 0.6574, 0.8107, 0.9612]]}, "structure_after_r2scan": {"lattice_angstrom": [[9.567, 5.524, 0.0], [-9.567, 5.524, 0.0], [0.0, 0.0, 46.791]], "sites_fractional": [["Ga", 0.0009, 0.5001, 0.5994], ["Ga", 0.1671, 0.8338, 0.5995], ["Ga", 0.9991, 0.0041, 0.6027], ["Ga", 0.1644, 0.331, 0.5985], ["Ga", 0.3276, 0.6604, 0.5994], ["Ga", 0.3324, 0.1611, 0.5986], ["Ga", 0.4925, 0.4912, 0.6015], ["Ga", 0.6661, 0.832, 0.6011], ["Ga", 0.4956, 0.9972, 0.5999], ["Ga", 0.6638, 0.3315, 0.5988], ["Ga", 0.8358, 0.6701, 0.5991], ["Ga", 0.8307, 0.1631, 0.5978], ["N", 0.1651, 0.6659, 0.5855], ["N", 0.3326, 0.997, 0.5846], ["N", 0.1651, 0.1643, 0.5862], ["N", 0.3317, 0.4962, 0.5859], ["N", 0.4981, 0.8298, 0.587], ["N", 0.4973, 0.3303, 0.5855], ["N", 0.662, 0.6618, 0.5876], ["N", 0.8316, 0.9959, 0.586], ["N", 0.6633, 0.1636, 0.586], ["N", 0.8339, 0.5012, 0.586], ["N", 0.0006, 0.8387, 0.5868], ["N", 0.9991, 0.3332, 0.5853], ["Ga", 0.1665, 0.6668, 0.5441], ["Ga", 0.3334, 0.9996, 0.5438], ["Ga", 0.1659, 0.1656, 0.5445], ["Ga", 0.3336, 0.4995, 0.5443], ["Ga", 0.5001, 0.8331, 0.5448], ["Ga", 0.4995, 0.3333, 0.5442], ["Ga", 0.6655, 0.6658, 0.5451], ["Ga", 0.8335, 0.9988, 0.5445], ["Ga", 0.6657, 0.166, 0.5442], ["Ga", 0.8338, 0.5004, 0.5443], ["Ga", 0.0005, 0.8351, 0.5448], ["Ga", 0.0003, 0.3339, 0.5439], ["N", 0.0, 0.5, 0.5305], ["N", 0.1667, 0.8333, 0.5305], ["N", 0.0, 0.0, 0.5305], ["N", 0.1667, 0.3333, 0.5305], ["N", 0.3333, 0.6667, 0.5305], ["N", 0.3333, 0.1667, 0.5305], ["N", 0.5, 0.5, 0.5305], ["N", 0.6667, 0.8333, 0.5305], ["N", 0.5, 0.0, 0.5305], ["N", 0.6667, 0.3333, 0.5305], ["N", 0.8333, 0.6667, 0.5305], ["N", 0.8333, 0.1667, 0.5305], ["Ga", 0.0, 0.5, 0.4886], ["Ga", 0.1667, 0.8333, 0.4886], ["Ga", 0.0, 0.0, 0.4886], ["Ga", 0.1667, 0.3333, 0.4886], ["Ga", 0.3333, 0.6667, 0.4886], ["Ga", 0.3333, 0.1667, 0.4886], ["Ga", 0.5, 0.5, 0.4886], ["Ga", 0.6667, 0.8333, 0.4886], ["Ga", 0.5, 0.0, 0.4886], ["Ga", 0.6667, 0.3333, 0.4886], ["Ga", 0.8333, 0.6667, 0.4886], ["Ga", 0.8333, 0.1667, 0.4886], ["N", 0.1667, 0.6667, 0.4749], ["N", 0.3333, 1.0, 0.4749], ["N", 0.1667, 0.1667, 0.4749], ["N", 0.3333, 0.5, 0.4749], ["N", 0.5, 0.8333, 0.4749], ["N", 0.5, 0.3333, 0.4749], ["N", 0.6667, 0.6667, 0.4749], ["N", 0.8333, 1.0, 0.4749], ["N", 0.6667, 0.1667, 0.4749], ["N", 0.8333, 0.5, 0.4749], ["N", 0.0, 0.8333, 0.4749], ["N", 1.0, 0.3333, 0.4749], ["Ga", 0.1667, 0.6667, 0.4331], ["Ga", 0.3333, 1.0, 0.4331], ["Ga", 0.1667, 0.1667, 0.4331], ["Ga", 0.3333, 0.5, 0.4331], ["Ga", 0.5, 0.8333, 0.4331], ["Ga", 0.5, 0.3333, 0.4331], ["Ga", 0.6667, 0.6667, 0.4331], ["Ga", 0.8333, 1.0, 0.4331], ["Ga", 0.6667, 0.1667, 0.4331], ["Ga", 0.8333, 0.5, 0.4331], ["Ga", 0.0, 0.8333, 0.4331], ["Ga", 1.0, 0.3333, 0.4331], ["N", 0.0, 0.5, 0.4194], ["N", 0.1667, 0.8333, 0.4194], ["N", 0.0, 0.0, 0.4194], ["N", 0.1667, 0.3333, 0.4194], ["N", 0.3333, 0.6667, 0.4194], ["N", 0.3333, 0.1667, 0.4194], ["N", 0.5, 0.5, 0.4194], ["N", 0.6667, 0.8333, 0.4194], ["N", 0.5, 0.0, 0.4194], ["N", 0.6667, 0.3333, 0.4194], ["N", 0.8333, 0.6667, 0.4194], ["N", 0.8333, 0.1667, 0.4194], ["Ga", 0.0, 0.5, 0.3776], ["Ga", 0.1667, 0.8333, 0.3776], ["Ga", 0.0, 0.0, 0.3776], ["Ga", 0.1667, 0.3333, 0.3776], ["Ga", 0.3333, 0.6667, 0.3776], ["Ga", 0.3333, 0.1667, 0.3776], ["Ga", 0.5, 0.5, 0.3776], ["Ga", 0.6667, 0.8333, 0.3776], ["Ga", 0.5, 0.0, 0.3776], ["Ga", 0.6667, 0.3333, 0.3776], ["Ga", 0.8333, 0.6667, 0.3776], ["Ga", 0.8333, 0.1667, 0.3776], ["N", 0.1667, 0.6667, 0.3639], ["N", 0.3333, 1.0, 0.3639], ["N", 0.1667, 0.1667, 0.3639], ["N", 0.3333, 0.5, 0.3639], ["N", 0.5, 0.8333, 0.3639], ["N", 0.5, 0.3333, 0.3639], ["N", 0.6667, 0.6667, 0.3639], ["N", 0.8333, 1.0, 0.3639], ["N", 0.6667, 0.1667, 0.3639], ["N", 0.8333, 0.5, 0.3639], ["N", 0.0, 0.8333, 0.3639], ["N", 1.0, 0.3333, 0.3639], ["H", 0.3333, 1.0, 0.3421], ["H", 0.1667, 0.1667, 0.3421], ["H", 0.3333, 0.5, 0.3421], ["H", 0.5, 0.8333, 0.3421], ["H", 0.6667, 0.6667, 0.3421], ["H", 0.6667, 0.1667, 0.3421], ["H", 0.8333, 0.5, 0.3421], ["H", 0.0, 0.8333, 0.3421], ["H", 1.0, 0.3333, 0.3421], ["Ga", 0.9993, 0.5001, 0.0017], ["Ga", 0.1659, 0.8321, 0.0001], ["Ga", 0.0013, 0.9997, 0.9973], ["Ga", 0.1716, 0.3395, 0.0016], ["Ga", 0.3351, 0.671, 0.9996], ["Ga", 0.3276, 0.1645, 0.9966], ["Ga", 0.5024, 0.5039, 0.0019], ["Ga", 0.665, 0.8318, 0.9999], ["Ga", 0.5066, 0.0103, 0.9979], ["Ga", 0.6709, 0.3374, 0.0003], ["Ga", 0.8343, 0.6673, 0.0035], ["Ga", 0.8371, 0.1653, 0.0002], ["N", 0.1682, 0.6672, 0.0137], ["N", 0.3353, 0.0027, 0.012], ["N", 0.1652, 0.1667, 0.0127], ["N", 0.3377, 0.5066, 0.0148], ["N", 0.5023, 0.841, 0.0129], ["N", 0.4975, 0.3312, 0.0119], ["N", 0.668, 0.6689, 0.015], ["N", 0.8345, 0.9967, 0.0128], ["N", 0.6723, 0.1705, 0.0134], ["N", 0.8338, 0.5006, 0.0158], ["N", 0.0023, 0.8369, 0.0138], ["N", 0.0012, 0.3331, 0.0142], ["Ga", 0.1673, 0.6669, 0.0555], ["Ga", 0.3342, 0.001, 0.0544], ["Ga", 0.1664, 0.1659, 0.0547], ["Ga", 0.3338, 0.5013, 0.056], ["Ga", 0.5004, 0.835, 0.0549], ["Ga", 0.499, 0.3321, 0.0547], ["Ga", 0.6667, 0.6673, 0.0562], ["Ga", 0.834, 0.9993, 0.0549], ["Ga", 0.6673, 0.1667, 0.0552], ["Ga", 0.8332, 0.4995, 0.0565], ["Ga", 0.0009, 0.8349, 0.0555], ["Ga", 0.9999, 0.333, 0.0557], ["N", 0.0, 0.5, 0.0692], ["N", 0.1667, 0.8333, 0.0692], ["N", 0.0, 0.0, 0.0692], ["N", 0.1667, 0.3333, 0.0692], ["N", 0.3333, 0.6667, 0.0692], ["N", 0.3333, 0.1667, 0.0692], ["N", 0.5, 0.5, 0.0692], ["N", 0.6667, 0.8333, 0.0692], ["N", 0.5, 0.0, 0.0692], ["N", 0.6667, 0.3333, 0.0692], ["N", 0.8333, 0.6667, 0.0692], ["N", 0.8333, 0.1667, 0.0692], ["Ga", 0.0, 0.5, 0.111], ["Ga", 0.1667, 0.8333, 0.111], ["Ga", 0.0, 0.0, 0.111], ["Ga", 0.1667, 0.3333, 0.111], ["Ga", 0.3333, 0.6667, 0.111], ["Ga", 0.3333, 0.1667, 0.111], ["Ga", 0.5, 0.5, 0.111], ["Ga", 0.6667, 0.8333, 0.111], ["Ga", 0.5, 0.0, 0.111], ["Ga", 0.6667, 0.3333, 0.111], ["Ga", 0.8333, 0.6667, 0.111], ["Ga", 0.8333, 0.1667, 0.111], ["N", 0.1667, 0.6667, 0.1247], ["N", 0.3333, 1.0, 0.1247], ["N", 0.1667, 0.1667, 0.1247], ["N", 0.3333, 0.5, 0.1247], ["N", 0.5, 0.8333, 0.1247], ["N", 0.5, 0.3333, 0.1247], ["N", 0.6667, 0.6667, 0.1247], ["N", 0.8333, 1.0, 0.1247], ["N", 0.6667, 0.1667, 0.1247], ["N", 0.8333, 0.5, 0.1247], ["N", 0.0, 0.8333, 0.1247], ["N", 1.0, 0.3333, 0.1247], ["Ga", 0.1667, 0.6667, 0.1665], ["Ga", 0.3333, 1.0, 0.1665], ["Ga", 0.1667, 0.1667, 0.1665], ["Ga", 0.3333, 0.5, 0.1665], ["Ga", 0.5, 0.8333, 0.1665], ["Ga", 0.5, 0.3333, 0.1665], ["Ga", 0.6667, 0.6667, 0.1665], ["Ga", 0.8333, 1.0, 0.1665], ["Ga", 0.6667, 0.1667, 0.1665], ["Ga", 0.8333, 0.5, 0.1665], ["Ga", 0.0, 0.8333, 0.1665], ["Ga", 1.0, 0.3333, 0.1665], ["N", 0.0, 0.5, 0.1802], ["N", 0.1667, 0.8333, 0.1802], ["N", 0.0, 0.0, 0.1802], ["N", 0.1667, 0.3333, 0.1802], ["N", 0.3333, 0.6667, 0.1802], ["N", 0.3333, 0.1667, 0.1802], ["N", 0.5, 0.5, 0.1802], ["N", 0.6667, 0.8333, 0.1802], ["N", 0.5, 0.0, 0.1802], ["N", 0.6667, 0.3333, 0.1802], ["N", 0.8333, 0.6667, 0.1802], ["N", 0.8333, 0.1667, 0.1802], ["Ga", 0.0, 0.5, 0.222], ["Ga", 0.1667, 0.8333, 0.222], ["Ga", 0.0, 0.0, 0.222], ["Ga", 0.1667, 0.3333, 0.222], ["Ga", 0.3333, 0.6667, 0.222], ["Ga", 0.3333, 0.1667, 0.222], ["Ga", 0.5, 0.5, 0.222], ["Ga", 0.6667, 0.8333, 0.222], ["Ga", 0.5, 0.0, 0.222], ["Ga", 0.6667, 0.3333, 0.222], ["Ga", 0.8333, 0.6667, 0.222], ["Ga", 0.8333, 0.1667, 0.222], ["N", 0.1667, 0.6667, 0.2357], ["N", 0.3333, 1.0, 0.2357], ["N", 0.1667, 0.1667, 0.2357], ["N", 0.3333, 0.5, 0.2357], ["N", 0.5, 0.8333, 0.2357], ["N", 0.5, 0.3333, 0.2357], ["N", 0.6667, 0.6667, 0.2357], ["N", 0.8333, 1.0, 0.2357], ["N", 0.6667, 0.1667, 0.2357], ["N", 0.8333, 0.5, 0.2357], ["N", 0.0, 0.8333, 0.2357], ["N", 1.0, 0.3333, 0.2357], ["H", 0.3333, 1.0, 0.2575], ["H", 0.1667, 0.1667, 0.2575], ["H", 0.3333, 0.5, 0.2575], ["H", 0.5, 0.8333, 0.2575], ["H", 0.6667, 0.6667, 0.2575], ["H", 0.6667, 0.1667, 0.2575], ["H", 0.8333, 0.5, 0.2575], ["H", 0.0, 0.8333, 0.2575], ["H", 1.0, 0.3333, 0.2575], ["O", 0.8944, 0.9533, 0.8383], ["O", 0.8146, 0.393, 0.8068], ["In", 0.2569, 0.0103, 0.872], ["O", 0.8493, 0.1737, 0.6366], ["O", 0.74, 0.2431, 0.7021], ["O", 0.665, 0.8374, 0.6411], ["Be", 0.0162, 0.802, 0.727], ["Be", 0.912, 0.5008, 0.7438], ["Be", 0.8123, 0.9833, 0.8112], ["O", 0.4446, 0.4008, 0.8627], ["O", 0.6637, 0.5067, 0.783], ["O", 0.1588, 0.0952, 0.6987], ["O", 0.2599, 0.1751, 0.7759], ["Be", 0.18, 0.7157, 0.722], ["In", 0.8444, 0.4106, 0.8901], ["O", 0.9758, 0.4866, 0.9629], ["In", 0.671, 0.5148, 0.6584], ["Be", 0.3905, 0.3133, 0.8338], ["O", 0.8521, 0.1531, 0.9606], ["Be", 0.1636, 0.9546, 0.6936], ["O", 0.0015, 0.8248, 0.6905], ["O", 0.8025, 0.7814, 0.9124], ["Be", 0.3124, 0.4793, 0.7944], ["O", 0.3108, 0.9879, 0.6836], ["O", 0.2938, 0.1551, 0.9568], ["Be", 0.5559, 0.0143, 0.8217], ["O", 0.3048, 0.3793, 0.8172], ["O", 0.2512, 0.6005, 0.8634], ["In", 0.83, 0.3235, 0.6588], ["O", 0.5677, 0.108, 0.8475], ["In", 0.925, 0.23, 0.72], ["O", 0.5995, 0.7094, 0.85], ["O", 0.822, 0.4921, 0.6832], ["In", 0.0477, 0.0406, 0.7742], ["In", 0.4164, 0.5657, 0.8719], ["O", 0.5243, 0.7293, 0.7436], ["Be", 0.3219, 0.9858, 0.6507], ["O", 0.3229, 0.6429, 0.6386], ["Be", 0.3422, 0.9731, 0.7161], ["O", 0.8587, 0.5589, 0.9194], ["In", 0.3419, 0.3652, 0.9362], ["O", 0.4152, 0.7016, 0.6939], ["Be", 0.6503, 0.2125, 0.9453], ["O", 0.0098, 0.5042, 0.6395], ["Be", 0.9372, 0.8531, 0.8245], ["O", 0.0421, 0.4349, 0.9042], ["In", 0.2774, 0.7325, 0.8214], ["O", 0.6724, 0.3419, 0.6379], ["O", 0.2579, 0.144, 0.8419], ["In", 0.3907, 0.1027, 0.7865], ["Be", 0.7587, 0.3906, 0.7075], ["O", 0.611, 0.2125, 0.7783], ["O", 0.2364, 0.8224, 0.8586], ["O", 0.5168, 0.2898, 0.8194], ["O", 0.8475, 0.6876, 0.6392], ["O", 0.7682, 0.8567, 0.7874], ["Be", 0.9521, 0.4805, 0.8246], ["O", 0.7285, 0.2273, 0.9165], ["In", 0.6493, 0.6598, 0.8097], ["Be", 0.3802, 0.6468, 0.7637], ["Be", 0.0907, 0.4354, 0.8718], ["O", 0.1284, 0.6257, 0.6942], ["Be", 0.0576, 0.193, 0.8934], ["O", 0.4108, 0.5961, 0.9171], ["O", 0.9599, 0.9018, 0.74], ["O", 0.9672, 0.4347, 0.8539], ["Be", 0.3328, 0.6771, 0.9285], ["O", 0.3695, 0.6913, 0.9608], ["In", 0.0094, 0.3376, 0.942], ["In", 0.4825, 0.8228, 0.6579], ["Be", 0.8475, 0.4988, 0.9523], ["O", 0.6993, 0.3548, 0.961], ["Be", 0.4266, 0.7768, 0.7236], ["Be", 0.9891, 0.1886, 0.6496], ["In", 0.2957, 0.2515, 0.7325], ["O", 0.9865, 0.0365, 0.6425], ["O", 0.6963, 0.0241, 0.8152], ["O", 0.1455, 0.9631, 0.9125], ["Be", 0.6368, 0.4568, 0.7509], ["O", 0.1891, 0.374, 0.9631], ["O", 0.9572, 0.1399, 0.8], ["In", 0.839, 0.8582, 0.6677], ["In", 0.8013, 0.2084, 0.7905], ["Be", 0.1639, 0.5085, 0.7496], ["In", 0.7424, 0.89, 0.7434], ["In", 0.678, 0.5854, 0.9322], ["In", 0.802, 0.9712, 0.9348], ["O", 0.3226, 0.1284, 0.6374], ["Be", 0.6555, 0.3636, 0.7974], ["O", 0.655, 0.3571, 0.8697], ["O", 0.3918, 0.6473, 0.7987], ["O", 0.6296, 0.907, 0.9005], ["O", 0.6831, 0.6653, 0.6886], ["In", 0.5984, 0.0666, 0.8893], ["O", 0.109, 0.3005, 0.8684], ["In", 0.1861, 0.4985, 0.6692], ["O", 0.2676, 0.6729, 0.7432], ["O", 0.5057, 0.425, 0.7337], ["O", 0.8352, 0.6409, 0.9646], ["O", 0.063, 0.1724, 0.7385], ["In", 0.0226, 0.6809, 0.6636], ["O", 0.4638, 0.9801, 0.6391], ["O", 0.0576, 0.8988, 0.8025], ["Be", 0.0118, 0.0389, 0.7166], ["O", 0.4735, 0.4515, 0.6411], ["O", 0.0731, 0.6054, 0.8077], ["In", 0.1125, 0.2067, 0.8317], ["O", 0.3015, 0.3954, 0.6945], ["O", 0.1787, 0.8423, 0.6383], ["O", 0.8437, 0.6926, 0.8252], ["O", 0.2916, 0.7685, 0.9119], ["In", 0.492, 0.5731, 0.7082], ["O", 0.1574, 0.2104, 0.9178], ["O", 0.9098, 0.0674, 0.8966], ["O", 0.4111, 0.9393, 0.8055], ["O", 0.2702, 0.4696, 0.7624], ["In", 0.9545, 0.6849, 0.7894], ["O", 0.4628, 0.9302, 0.7214], ["In", 0.5977, 0.1327, 0.7352], ["Be", 0.2527, 0.7284, 0.8807], ["O", 0.5253, 0.065, 0.9587], ["O", 0.183, 0.8597, 0.7261], ["Be", 0.5426, 0.3827, 0.8828], ["O", 0.9975, 0.9839, 0.9565], ["O", 0.9696, 0.6586, 0.7467], ["O", 0.15, 0.3129, 0.6386], ["O", 0.1594, 0.8282, 0.9609], ["O", 0.4001, 0.1173, 0.7365], ["In", 0.3291, 0.9622, 0.936], ["Be", 0.1438, 0.0829, 0.9366], ["Be", 0.5881, 0.2556, 0.8447], ["O", 0.0005, 0.4252, 0.7452], ["O", 0.0016, 0.2957, 0.6795], ["O", 0.7658, 0.0993, 0.7509], ["O", 0.749, 0.422, 0.7387], ["Be", 0.497, 0.6717, 0.9519], ["O", 0.5059, 0.5335, 0.9623], ["O", 0.5256, 0.4074, 0.9142], ["In", 0.7663, 0.8749, 0.8744], ["In", 0.9865, 0.7883, 0.9339], ["In", 0.279, 0.2533, 0.6618], ["O", 0.4243, 0.0798, 0.8998], ["O", 0.8525, 0.9935, 0.7042], ["O", 0.6497, 0.8054, 0.9601]]}, "definitions": "The barrier for holes is the channel's valence edge less the insulator's, and that for electrons is the insulator's conduction edge less the channel's. By our own rule, the glass's valence edge passes over one filled level for every 20 anions, which in oxides usually puts it 0.2 to 0.7 eV under the highest, and with nitrogen can put it further. Its conduction edge passes over up to as many empty levels that are spread over fewer than ten atoms.", "run_times": ["r²SCAN and HSE06 on the channel's crystal (4 atoms): 11 s on 16 vCPUs (Intel Xeon).", "melt, quench and vibrations of the glass with PET-MAD, 6 runs (126 atoms): 3,233 to 3,414 s each on 4 vCPUs (AMD EPYC).", "r²SCAN relaxation of the glass in the DFT code, 6 runs (126 atoms): 180 to 703 s each on 16 vCPUs (AMD EPYC, Intel Xeon).", "levels of the glass in the DFT code, once with HSE06 and twice with dielectric-dependent PBE0, 6 runs (126 atoms): 231 to 621 s each on 16 vCPUs (AMD EPYC, Intel Xeon).", "melt and quench of the insulator on the channel with PET-MAD, 10 runs (312 atoms): 873 to 2,025 s each on 16 vCPUs (AMD EPYC, Intel Xeon).", "r²SCAN relaxation of the stack in the DFT code, 10 runs (402 atoms): 363 to 911 s each on 16 vCPUs (AMD EPYC, Intel Xeon)."]}